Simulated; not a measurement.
{"material": "monolayer MoSSe (S side down) on Sn(100)", "family": "contacts to monolayer semiconductors", "design": {"channel": "S-down-MoSSe", "contact": "Sn", "face": null}, "system": "monolayer MoSSe (S side down) on Sn(100)", "channel": "MoSSe (S side down)", "contact": "Sn", "contact_structure": "white tin", "contact_face": "(100)", "method": "One unstrained sheet on a slab of the contact, relaxed in r²SCAN+rVV10 by our DFT code, with 0.1 eV of Gaussian smearing, from a structure that the learned potential PET-MAD had chosen and relaxed. The free sheet's HSE06 band edges, with spin–orbit shifts from r²SCAN in VASP, are placed by the electrostatic potential at the sheet's innermost atoms. The values are the cells' weighted mean.", "check_against_measurements": {"summary": "Against published spectra of 18 monolayers on clean conductors (such as those of Bruix et al.), hole barriers were 0.20 eV off (root mean square, and 0.64 at worst), and the change from one channel to another 0.13 eV off, while three monolayer transistors' electron barriers (Xing et al. and Liu et al.) were 0.16 to 0.63 eV under the calculated ones. The change from one contact to another is much less sure: in those spectra it was 0.23 eV off, no better than predicting no change (0.20), and in devices, mostly of thicker flakes that were calculated as one sheet, it was 0.34 eV off against 0.42, a gain that rests on one laboratory's series, with only 5 of 14 large calculated changes measured at half their size or more. One more measured contact gave no result, as its relaxation didn't settle. A later comparison, with one spectrum each of MoSSe, WSSe, PtTe₂, phosphorene, arsenene and PbI₂ (such as that of Sakano et al.), was worse: their hole barriers were 0.38 eV off (0.73 for phosphorene), and a change of channel 0.41 eV, against 0.73 for predicting none. Beyond those, only the dichalcogenides of Mo and W, PtSe₂, InSe and GaSe were compared. The other properties, the metallic compounds and most of the other contacts weren't.", "properties": {"electron barrier": {"bar": "missed, with an error of 0.23 eV in a change of contact in spectra, against 0.20 for predicting no change, though it met the bar in devices and, over all the spectra, for a change of channel", "least_change_taken_as_resolved": "0.45 eV"}, "hole barrier": {"bar": "missed, with an error of 0.23 eV in a change of contact in spectra, against 0.20 for predicting no change, though it met the bar in devices and, over all the spectra, for a change of channel", "least_change_taken_as_resolved": "0.45 eV"}}, "failed": {"a barrier's change between two contacts, against spectra": "an error in a change of 0.23 eV, against a bar of 0.40 and 0.20 for predicting no change, though it beat that against devices"}}, "limits": "This is an ideal, clean and static contact to an undoped sheet, unlike a metal that is evaporated straight onto one. The free sheet's edges are moved rigidly, which leaves out the contact's screening of the gap and the mixing of their states. Barriers read from transistors can be far lower. Only pure Fe, Co and Ni have spin, and no charge density wave is looked for, though a contact's free top layer can relax into one. The sheet can shift one thin slab's work function by up to about 0.3 eV.", "notes": ["its edges are moved with the potential at its middle, so once carriers enter a band that lies on one side, the barriers can be off by about 0.3 eV"], "definitions": "The electron barrier is the sheet's conduction edge less the Fermi level, and the hole barrier the Fermi level less its valence edge. The spacing is between the two facing planes of atoms. The work of separation parts the two without letting either relax.", "free_sheet": {"structure": "Janus 2H", "lattice_A": [3.237, 3.237], "ionisation_energy_eV": 6.376, "electron_affinity_eV": 4.429}, "values": {"electron_barrier_eV": 0.367, "hole_barrier_eV": 1.58, "work_function_of_slab_underside_eV": 4.222, "vacuum_level_change_on_adding_sheet_eV": -0.15, "rigid_work_of_separation_J_per_m2": 0.437, "spacing_between_outer_planes_A": 3.205}, "cells": [{"contact_thickness": "4 planes", "contact_strains": [0.0222, -0.0421], "area_A2": 36.29, "weight": 0.5, "values": {"electron_barrier_eV": 0.351, "hole_barrier_eV": 1.597, "work_function_of_slab_underside_eV": 4.179, "vacuum_level_change_on_adding_sheet_eV": -0.123, "rigid_work_of_separation_J_per_m2": 0.452, "spacing_between_outer_planes_A": 3.186}, "largest_force_eV_per_A": 0.019, "structure_from_learned_potential": {"cell_A": [[6.473, 0.0, 0.0], [-3.237, 5.606, 0.0], [0.0, 0.0, 29.041]], "symbols": ["Mo", "S", "Se", "Mo", "S", "Se", "Mo", "S", "Se", "Mo", "S", "Se", "Sn", "Sn", "Sn", "Sn", "Sn", "Sn", "Sn", "Sn", "Sn", "Sn", "Sn", "Sn", "Sn", "Sn", "Sn", "Sn"], "positions_A": [[4.559, 0.85, 20.349], [4.565, 2.721, 18.839], [4.561, 2.718, 22.038], [2.941, 3.653, 20.349], [2.946, 5.524, 18.839], [2.942, 5.521, 22.038], [7.8, 0.852, 20.353], [7.798, 2.717, 18.831], [7.8, 2.719, 22.04], [6.182, 3.655, 20.353], [6.18, 5.52, 18.831], [6.181, 5.522, 22.041], [-1.498, 2.623, 15.813], [0.12, -0.18, 15.813], [1.984, 2.201, 15.748], [0.365, 5.004, 15.748], [3.236, 0.001, 12.819], [1.617, 2.804, 12.819], [-2.832, 4.907, 12.818], [-1.214, 2.104, 12.818], [4.853, 2.805, 9.901], [6.472, 0.002, 9.901], [2.022, 2.105, 9.901], [0.403, 4.908, 9.901], [3.234, 0.004, 7.001], [1.616, 2.807, 7.001], [3.639, 4.909, 7.0], [5.257, 2.106, 7.0]]}, "structure_after_dft": {"cell_A": [[6.473, 0.0, 0.0], [-3.237, 5.606, 0.0], [0.0, 0.0, 29.041]], "symbols": ["Mo", "S", "Se", "Mo", "S", "Se", "Mo", "S", "Se", "Mo", "S", "Se", "Sn", "Sn", "Sn", "Sn", "Sn", "Sn", "Sn", "Sn", "Sn", "Sn", "Sn", "Sn", "Sn", "Sn", "Sn", "Sn"], "positions_A": [[3.927, 1.384, 20.422], [3.928, 3.253, 18.894], [3.927, 3.254, 22.113], [2.309, 4.189, 20.422], [2.31, 6.057, 18.893], [2.309, 6.057, 22.114], [7.164, 1.385, 20.42], [7.165, 3.254, 18.894], [7.163, 3.254, 22.113], [5.545, 4.19, 20.42], [5.547, 6.057, 18.893], [5.545, 6.057, 22.115], [-1.345, 2.366, 15.72], [0.274, -0.437, 15.719], [1.871, 2.402, 15.695], [0.253, 5.204, 15.695], [3.236, 0.001, 12.748], [1.617, 2.804, 12.748], [-2.832, 4.907, 12.747], [-1.214, 2.104, 12.747], [4.853, 2.805, 9.847], [6.472, 0.002, 9.847], [2.022, 2.105, 9.846], [0.403, 4.908, 9.846], [3.234, 0.004, 6.992], [1.616, 2.807, 6.992], [3.639, 4.909, 6.991], [5.257, 2.106, 6.991]]}}, {"contact_thickness": "5 planes", "contact_strains": [0.0222, -0.0421], "area_A2": 36.29, "weight": 0.5, "values": {"electron_barrier_eV": 0.384, "hole_barrier_eV": 1.564, "work_function_of_slab_underside_eV": 4.264, "vacuum_level_change_on_adding_sheet_eV": -0.176, "rigid_work_of_separation_J_per_m2": 0.421, "spacing_between_outer_planes_A": 3.224}, "largest_force_eV_per_A": 0.024, "structure_from_learned_potential": {"cell_A": [[6.473, 0.0, 0.0], [-3.237, 5.606, 0.0], [0.0, 0.0, 31.986]], "symbols": ["Mo", "S", "Se", "Mo", "S", "Se", "Mo", "S", "Se", "Mo", "S", "Se", "Sn", "Sn", "Sn", "Sn", "Sn", "Sn", "Sn", "Sn", "Sn", "Sn", "Sn", "Sn", "Sn", "Sn", "Sn", "Sn", "Sn", "Sn", "Sn", "Sn"], "positions_A": [[4.528, 0.859, 23.295], [4.533, 2.731, 21.784], [4.529, 2.727, 24.983], [2.909, 3.662, 23.294], [2.915, 5.534, 21.784], [2.911, 5.53, 24.983], [7.769, 0.861, 23.299], [7.768, 2.726, 21.776], [7.768, 2.728, 24.986], [6.15, 3.664, 23.298], [6.149, 5.529, 21.776], [6.15, 5.532, 24.986], [-1.501, 2.621, 18.752], [0.117, -0.182, 18.752], [1.975, 2.209, 18.692], [0.356, 5.012, 18.692], [3.236, 0.001, 15.761], [1.617, 2.804, 15.761], [-2.832, 4.907, 15.76], [-1.214, 2.104, 15.76], [4.853, 2.805, 12.838], [6.472, 0.002, 12.838], [2.022, 2.105, 12.837], [0.403, 4.908, 12.837], [3.234, 0.004, 9.898], [1.616, 2.807, 9.898], [3.639, 4.909, 9.897], [5.257, 2.106, 9.897], [4.851, 2.808, 7.001], [6.47, 0.005, 7.001], [2.02, 2.107, 7.0], [0.402, 4.91, 7.0]]}, "structure_after_dft": {"cell_A": [[6.473, 0.0, 0.0], [-3.237, 5.606, 0.0], [0.0, 0.0, 31.986]], "symbols": ["Mo", "S", "Se", "Mo", "S", "Se", "Mo", "S", "Se", "Mo", "S", "Se", "Sn", "Sn", "Sn", "Sn", "Sn", "Sn", "Sn", "Sn", "Sn", "Sn", "Sn", "Sn", "Sn", "Sn", "Sn", "Sn", "Sn", "Sn", "Sn", "Sn"], "positions_A": [[3.78, 1.381, 23.377], [3.78, 3.25, 21.85], [3.779, 3.251, 25.068], [2.161, 4.187, 23.377], [2.162, 6.054, 21.848], [2.161, 6.054, 25.07], [7.016, 1.381, 23.377], [7.017, 3.251, 21.85], [7.016, 3.251, 25.068], [5.398, 4.187, 23.377], [5.398, 6.054, 21.849], [5.397, 6.054, 25.07], [-1.421, 2.48, 18.631], [0.198, -0.323, 18.629], [1.874, 2.377, 18.62], [0.257, 5.18, 18.619], [3.236, 0.001, 15.664], [1.617, 2.804, 15.664], [-2.832, 4.907, 15.663], [-1.214, 2.104, 15.663], [4.853, 2.805, 12.782], [6.472, 0.002, 12.782], [2.022, 2.105, 12.782], [0.403, 4.908, 12.782], [3.234, 0.004, 9.889], [1.616, 2.807, 9.889], [3.639, 4.909, 9.888], [5.257, 2.106, 9.888], [4.851, 2.808, 7.014], [6.47, 0.005, 7.014], [2.02, 2.107, 7.013], [0.402, 4.91, 7.013]]}}], "notes_on_the_results": {"notes": ["the sheet is polar, so its ionisation energy and affinity are those of the side that faces the contact; on the free sheet's far side the vacuum level differs from that side's by −0.74 eV, in r²SCAN"]}, "run_times": ["starting structure from the learned potential PET-MAD, 2 runs (28 to 32 atoms): 27 to 34 s each on 16 vCPUs (AMD EPYC).", "r²SCAN+rVV10 relaxation in our DFT code, 2 runs (28 to 32 atoms): 348 to 1,111 s each on 16 vCPUs (AMD EPYC, Intel Xeon).", "r²SCAN+rVV10 single point in our DFT code, 2 runs (28 to 32 atoms): 72 to 383 s each on 16 vCPUs (AMD EPYC, Intel Xeon).", "r²SCAN+rVV10 single points on the whole and its two parts in our DFT code, 2 runs (28 to 32 atoms): 59 to 82 s each on 16 vCPUs (AMD EPYC)."]}